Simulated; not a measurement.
{"formula": "BaYMn2O5", "space_group": "P4/mmm", "property": "a calculation that gave no result", "of": {"calculation": "the Boltzmann equation for a magnet"}, "method": {"name": "An attempt at harmonic phonons and their coupling to each spin's electrons by linear response in PBEsol, without spin–orbit coupling, and then at the Boltzmann equation", "program": "dft"}, "notes": ["The remaining notes are on the crystal's structure and ground state.", "A measured crystal that otherwise matches it is reported with a distortion to a lower symmetry, which the calculated one lacks.", "Without a U, r²SCAN can turn an insulating oxide or halide with moments into a metal.", "r²SCAN can give a metal moments that are too large, or that the real one lacks, and can choose the wrong order."], "caution": "The crystal's structure or ground state is in some doubt; see the notes after the results.", "structure": {"cell": {"a": 3.925, "c": 7.503}, "sites": [["Ba", "1a", 0, 0, 0], ["Y", "1b", 0, 0, 0.5], ["Mn", "2h", 0.5, 0.5, 0.2692], ["O", "1c", 0.5, 0.5, 0], ["O", "4i", 0, 0.5, 0.3123]], "relaxed_in": "r²SCAN", "starting_structure": "a calculated one from the Materials Project"}, "ground_state": {"method": "r²SCAN", "program": "dft", "energy_above_hull_meV_per_atom": 0, "magnetic_order": "antiferromagnetic"}, "notes_on_the_results": {"notes": ["No value is given. Its Fermi surface has features that are too fine for the mesh. There were 2 runs, in which the phonons' mesh, the k-points and the Fermi surface's mesh stood for supercells of the following widths. At 12, 35 and 94 Å, the Fermi surface wasn't well resolved. At 12, 35 and 140 Å, the same happened. No larger mesh was tried, by our limits on a calculation's memory and time. For the linear response, the crystal was first relaxed again in PBEsol, where its volume is 3.8% smaller. The moments within its atoms' spheres are 6% below the ground state's. The Boltzmann equation couldn't be solved along every direction.", "The remaining notes are on the crystal's structure and ground state.", "The Mn ions lie on a symmetry axis and, by a rough count from the net moment, may have their d level partly filled, and no run started from a Jahn–Teller distortion that alternates from ion to ion. So r²SCAN could have missed a gap that needs such a distortion, or an order of the orbitals or charges."]}, "run_times": {"this_calculation": ["PBEsol single point, 2 runs (9 atoms, spin-polarised): 8 s (72 k-points) and 20 s (810 k-points) on 4 vCPUs (AMD EPYC).", "PBEsol relaxation (9 atoms, 384 k-points, spin-polarised, 7 steps): 14 s on 16 vCPUs (AMD EPYC).", "PBEsol DFPT electron–phonon coupling with its ground state and Boltzmann resistivity, 2 runs (9 atoms, 486 k-points, 18-point q-mesh, spin-polarised): 24 min (31,104-point fine k- and q-mesh) and 35 min (9,216-point fine k- and q-mesh) on 60 vCPUs (AMD EPYC).", "Together these used 60 vCPU-hours."]}}